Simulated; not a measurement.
{"formula": "La4SnBi2", "space_group": "I-42d", "property": "surface energy and work function", "of": {"face": "(1 0 1)", "terminations": ["half a plane of Bi, with La at 0.75 Å and Bi at 0.85 Å beneath it as cut", "half a plane of Bi, with La at 0.75 Å and Bi at 0.85 Å beneath it as cut"]}, "method": {"name": "r²SCAN+rVV10 on a slab", "program": "dft", "known_error": "In our r²SCAN tests on four faces of Fe and Ni, work functions were 0.25 to 1.0 eV too low, and Fe's mean surface energy matched measurement; other magnets' are untested."}, "notes": ["The slab was started in the crystal's magnetic order, and no other was tried at the face.", "The surface stress is rough: in our test on one face of a metal, it went from 0.8 to 1.9 N/m with the mesh and the thickness.", "The cut leaves half of one plane on each side, and a face that ends in a whole plane can have very different values.", "The cut breaks 14.6 La–Bi (3.27 to 3.56 Å), 5.9 La–La (3.71 to 3.84 Å) and 2.9 La–Sn (3.53 Å) bonds per nm², for the two new faces together.", "The slab's two sides end in the same planes, but their atoms may lie differently, so its energy and stress are their means, and any pair of numbers has one for each.", "The slab is bare and stoichiometric. A learned potential (PET-OMat) chose its cut and starting positions, from which r²SCAN+rVV10 relaxed it, with its middle held. A reconstruction may have been missed, and no other thickness was tried.", "The values leave out spin–orbit coupling."], "caution": "The crystal's structure or ground state is in some doubt; see the notes after the results.", "structure": {"cell": {"a": 9.815, "c": 9.87}, "sites": [["La", "16e", 0.069, 0.1826, 0.3006], ["Sn", "4a", 0, 0, 0], ["Bi", "8d", 0.3783, 0.25, 0.125]], "relaxed_in": "r²SCAN+rVV10", "starting_structure": "a calculated one from the Materials Project", "slab": {"atoms": 56, "thickness_A": 13.9, "surface_cell": {"a": 8.52, "b": 16.28, "gamma": 80.1}}}, "values": {"mean_surface_energy_J_per_m2": 0.96, "work_function_eV": [3.31, 3.34], "mean_tensile_surface_stress_averaged_over_directions_N_per_m": 0.4, "outer_atoms_move_out_from_slab_middle_A": [{"Bi": -0.18}, {"Bi": -0.18}]}, "ground_state": {"method": "r²SCAN+rVV10", "program": "dft", "energy_above_hull_meV_per_atom": 7, "magnetic_order": "ferromagnetic"}, "notes_on_the_results": {"notes": ["Another cut of this face gives 0.97 J/m², as the mean of its two sides.", "The remaining notes are on the crystal's structure and ground state.", "DFT often gives a metal weak moments that the real one lacks, so this one's may not be real."]}, "run_times": {"this_property": ["The learned potential PET-OMat, first guess at the structure, which DFT may not use (14 atoms): 7 s on 4 vCPUs (Intel Xeon).", "The learned potential PET-OMat, screening and relaxations of candidate slabs, 4 runs (at most 96 atoms): from 48 s (1 face) to 2.3 min (12 faces) on 16 vCPUs, summing to 5.2 min.", "r²SCAN+rVV10 relaxation in a fixed cell, 5 runs (spin-polarised, cell with vacuum): from 4.3 min (42 atoms, 16 k-points, 5 steps) to 19 min (42 atoms, 16 k-points, 6 steps) on 16 vCPUs, summing to 41 min.", "r²SCAN+rVV10 relaxation in a fixed cell, 3 runs (56 atoms, 15 k-points, spin-polarised, cell with vacuum, 5 steps): 4.5 to 16 min each on 32 vCPUs, summing to 28 min.", "r²SCAN+rVV10 single point, 7 runs (spin-polarised): from 3.4 min (14 atoms, 490 k-points) to 17 min (42 atoms, 36 k-points, cell with vacuum) on 16 vCPUs, summing to 54 min.", "r²SCAN+rVV10 single point (14 atoms, 490 k-points, spin-polarised): 10 s on one H100 GPU.", "r²SCAN+rVV10 single point, 5 runs (spin-polarised): from 5.2 min (28 atoms, 280 k-points) to 10 min (56 atoms, 28 k-points, cell with vacuum) on 32 vCPUs, summing to 40 min.", "Together these used 63 vCPU-hours and 10 s of an H100.", "These runs were for 8 cuts of its faces together."]}}